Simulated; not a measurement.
{"formula": "EuBiW2O9", "space_group": "Pnma", "property": "relaxed structure and ground state", "method": {"name": "r²SCAN+D4", "program": "dft", "in_general": "The crystal is relaxed with density functional theory in a plane-wave PAW code, using r²SCAN+D4, with spin. That is r²SCAN, a meta-GGA functional, with the D4 correction for dispersion forces. DFT starts from a learned potential's guess (PET-MAD or PET-OMat) where that lies near the starting structure, and from the starting structure too where the guess goes far. A few collinear magnetic orders are tried wherever a moment survives, and the relaxation keeps the starting symmetry unless such an order lowers it. All this is at 0 K, for perfectly ordered crystals, without zero-point energy, spin–orbit coupling or a Hubbard U. D4 adds an attraction between pairs of atoms, whose strength goes by their elements, their numbers of neighbours and their estimated charges, and a term for triples. For many elements the pairs' strength can change abruptly with the number of neighbours, which put steps of up to 40 meV per atom in the energies of their measured crystals as we scaled the cells. Such steps turned up with Be, Na, Mg, K, Ca, Cr, Mn, Fe, Co, Ni, Rb, Sr, Tc, Ru, Pd, In, Sn, Cs, Ba, Eu, Re, Os, Tl and Pb, though seldom with some of them. Smaller ones, of up to about 7 meV per atom, also turned up with some of the other elements, most often Mo and W.", "caveats": ["r²SCAN puts Eu's filled 4f levels too high, which narrows the gap of a compound of divalent Eu or closes it, and its volume can be 5% too small. It also binds trivalent Eu too weakly, by about 0.6 eV for each Eu atom beyond its usual error, in our test against measurement.", "Spin–orbit coupling, which is left out, may narrow or close this gap. In our tests on 266 insulators with bismuth, pooled over methods from PBE and r²SCAN to hybrids and G₀W₀, it took 0.45 eV off the gap in the median, and up to 1.7."]}, "notes": ["r²SCAN puts Eu's filled 4f levels too high, which narrows the gap of a compound of divalent Eu or closes it, and its volume can be 5% too small. It also binds trivalent Eu too weakly, by about 0.6 eV for each Eu atom beyond its usual error, in our test against measurement.", "The dispersion term of r²SCAN+D4 can change abruptly with an atom's number of neighbours. As we scaled measured crystals' cells, this put steps of up to 4 meV per atom in the energies of some with Eu. We didn't check this crystal or its elements' references for such a step. One could make its cell and energy wrong."], "caution": "Some of these results are doubtful; see the notes after them.", "values": {"volume_Å3_per_atom": 13.96, "density_g_per_cm3": 7.98, "formation_energy_eV_per_atom": -2.41, "band_gap_eV": 0.4, "least_direct_gap_eV": 0.45, "magnetic_order": "ferromagnetic", "net_spin_moment_μB_per_formula_unit": 6.0, "largest_atomic_spin_moment_μB": 5.92}, "structure": {"cell": {"a": 32.27, "b": 5.647, "c": 3.983}, "sites": [["Eu", "4c", 0.167, 0.25, 0.2335], ["Bi", "4c", 0.0278, 0.25, 0.7996], ["W", "4c", 0.2943, 0.25, 0.2968], ["W", "4c", 0.422, 0.25, 0.7957], ["O", "4c", 0.2403, 0.25, 0.2247], ["O", "4c", 0.2981, 0.25, 0.744], ["O", "4c", 0.4278, 0.25, 0.2431], ["O", "8d", 0.0282, 0.5219, 0.2357], ["O", "8d", 0.1115, 0.5028, 0.2344], ["O", "8d", 0.1781, 0.0245, 0.73]], "relaxed_in": "r²SCAN+D4", "starting_structure": "a measured one from the Crystallography Open Database", "before_relaxation": {"space_group": "Pnma", "cell": {"a": 32.295, "b": 5.652, "c": 3.985}, "sites": [["Eu", "4c", 0.1667, 0.25, 0.2364], ["Bi", "4c", 0.0276, 0.25, 0.794], ["W", "4c", 0.294, 0.25, 0.3002], ["W", "4c", 0.422, 0.25, 0.7976], ["O", "4c", 0.2414, 0.25, 0.226], ["O", "4c", 0.2984, 0.25, 0.742], ["O", "4c", 0.4269, 0.25, 0.243], ["O", "8d", 0.0281, 0.5237, 0.2357], ["O", "8d", 0.1114, 0.5047, 0.2329], ["O", "8d", 0.1788, 0.0254, 0.7294]]}}, "measured": ["The calculation began from the structure of COD 7016236 (Li et al., Dalton Transactions, 2011, doi:10.1039/c1dt10460h)."], "notes_on_the_results": {"notes": ["Relaxed EuBiW₂O₉: space group Pnma, 52 atoms in the primitive cell, 13.96 Å³ per atom, 7.98 g/cm³", "Neighbours: Eu has 7 O at 2.29 to 2.40 Å [2 more O at 3.04 Å]. Bi has 6 O (2 at 2.22, 2 at 2.32 and 2 at 2.72 Å) [2 more O at 3.17 Å]. W1 has 5 O (4 at 1.77 to 1.81 and 1 at 2.21 Å) [WO₅ trigonal bipyramid]. W2 has 6 O (3 at 1.78 to 1.79 and 3 at 2.07 to 2.21 Å) [WO₆ octahedron, uneven bonds, angles 77 to 103°]. O1 and O5 have 1 W at 1.77 to 1.78 Å and 1 Eu at 2.29 to 2.36 Å. O2 and O3 have 2 W (1 at 1.79 and 1 at 2.21 Å) (169 to 173° apart). O4 has 1 W at 2.07 Å and 3 Bi (1 at 2.22, 1 at 2.32 and 1 at 2.72 Å). O6 has 1 W at 1.81 Å and 2 Eu at 2.38 and 2.40 Å. The shortest Bi–W distance is 3.44 Å, Eu–W 3.54 Å, Bi–Bi 3.71 Å, Eu–Eu 3.98 Å and W–W 3.98 Å.", "DFT ends in this structure both from the starting structure and from a learned potential's guess.", "Formation energy: −2.410 eV per atom, from distorted bcc Eu (space group Cmme, antiferromagnetic in r²SCAN+D4), rhombohedral Bi (space group R-3m), bcc W (space group Im-3m) and O₂ molecules.", "A moment of about 6 μB marks Eu as trivalent, or nearly so. The real trivalent ion has no moment in its ground state, since its orbital moment, which is left out here, cancels its spin. r²SCAN+D4 also puts its one empty majority-spin 4f level at or just above the Fermi level, which closes any real gap or makes it far too narrow.", "Magnetism: undecided, since the lowest states are too close to rank with confidence. One has opposed spins and no net moment, and the results here are for another, which is ferromagnetic, with a net moment of 6.00 μB per formula unit (μ₀M = 0.385 T). The moments within atomic spheres, whose radii are about 0.4 of each atom's shortest bond and so grow with it, are Eu 5.92 μB.", "This is the lowest state found from ten collinear starts. On the structure relaxed from parallel spins, rougher runs with fewer k-points give the states these energies in meV per Eu, by the share of Eu–Eu pairs that are opposed: parallel, 0; none at 3.98 Å, none at 5.65 Å, none at 6.37 Å and all at 11.30 Å, 0.0; none at 3.98 Å, none at 5.65 Å, half at 6.37 Å and half at 11.30 Å, +0.1; none at 3.98 Å, none at 5.65 Å, all at 6.37 Å and none at 11.30 Å, +0.1; all at 3.98 Å, all at 5.65 Å, half at 6.37 Å and half at 11.30 Å, +0.4. With the full k-points, and relaxed only where that promised a gain, the best other state lies within 0.1 meV per Eu of it. The list leaves out further states, from +0.1 up.", "Band gap (r²SCAN+D4): 0.40 eV, indirect, from a point near k = (0.01, 0.37, 0.5) to a point near k = (0, 0.28, 0.06). Both edges belong to the majority spin. The least direct gap within one spin is 0.45 eV, at a point near k = (0.17, 0.3, 0). Spin–orbit coupling, which is left out, may narrow or close this gap. In our tests on 266 insulators with bismuth, pooled over methods from PBE and r²SCAN to hybrids and G₀W₀, it took 0.45 eV off the gap in the median, and up to 1.7. Here k is in the reciprocal axes of the conventional cell."], "on_the_method": {"caveats": ["A moment of about 6 μB marks Eu as trivalent, or nearly so. The real trivalent ion has no moment in its ground state, since its orbital moment, which is left out here, cancels its spin. r²SCAN+D4 also puts its one empty majority-spin 4f level at or just above the Fermi level, which closes any real gap or makes it far too narrow."]}}, "run_times": {"this_calculation": ["The learned potential PET-OMat, first guess at the structure, which DFT may not use (52 atoms): 15 s on 4 vCPUs (AMD EPYC).", "r²SCAN+D4 single point, 21 runs (spin-polarised): from 22 s (52 atoms, 35 k-points, light settings) to 3.8 min (104 atoms, 30 k-points) on 16 vCPUs, summing to 28 min.", "r²SCAN+D4 relaxation, 2 runs (52 atoms, spin-polarised): 62 s (20 k-points, 6 steps) and 5.0 min (60 k-points, 11 steps) on 16 vCPUs.", "r²SCAN+D4 single point with band energies, 2 runs (52 atoms, 60 k-points, spin-polarised): 2.1 min (bands at 71 k-points) and 2.1 min (bands at 24 k-points) on 16 vCPUs.", "Together these used 10 vCPU-hours."]}}